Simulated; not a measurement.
{"formula": "Ca3V2O8", "space_group": "C2/m", "property": "point defect", "of": {"defect": "O vacancy", "site": ["O", "8j", -0.0014, 0.2407, 0.2947]}, "method": {"name": "r²SCAN supercell at one k-point, searched from several starting structures in PBEsol, corrected for its size, and set against HSE06's band edges", "program": "VASP 6.6.1, with our DFT code for the band edges and the permittivity, and pydefect 0.10.1 for the correction", "known_error": "Seven anion vacancies' levels were 0.6 eV from measured ones on average; formation energies were 0.5 eV off for Schottky and Frenkel pairs, nearly all in halides, and a like calculation of neutral oxygen vacancies was 0.8 eV off."}, "notes": ["Only the nearest neighbours are listed, so longer bonds may be left out.", "The remaining notes are on the crystal's structure and ground state.", "In our tests on thirteen oxides of pentavalent V, the gap in r²SCAN was from 13% narrower than the measured one to 30% wider, and more often wider."], "caution": "Some of these results are doubtful; see the notes after them.", "structure": {"cell": {"a": 9.823, "b": 5.497, "c": 6.838, "beta": 114.38}, "sites": [["Ca", "2a", 0, 0, 0], ["Ca", "4i", 0.1762, 0, 0.585], ["V", "4i", 0.3943, 0, 0.2078], ["O", "4i", 0.2577, 0, 0.3055], ["O", "4i", 0.3177, 0, 0.9386], ["O", "8j", -0.0014, 0.2407, 0.2947]], "relaxed_in": "r²SCAN", "starting_structure": "a calculated one from the Materials Project"}, "values": {"stable_charges": null, "transition_levels": null, "formation_energy_with_fermi_level_at_valence_band_top_eV": null, "formation_energy_with_fermi_level_in_mid_gap_eV": null}, "ground_state": {"method": "r²SCAN", "program": "our DFT code", "energy_above_hull_meV_per_atom": 0, "magnetic_order": "none"}, "notes_on_the_results": {"notes": ["Charges from +2 to 0 were calculated, in a supercell of 78 atoms whose images lie 9.8 Å apart. There, at one mean-value k-point, away from Γ, VASP relaxed eight defect structures with PBEsol, and then, with r²SCAN, the best at each charge that the defect held. A relaxation stops, often at its first step in the second functional, once it is predicted to gain under 4 meV more in the first or 8 meV in the second, and that gain is counted. One that runs out of steps may have up to 50 meV left. The size correction (after Kumagai and Oba) uses a static permittivity of 9 to 58 by axis. Of two sites it is on the one that is lowest at a charge of +2, by 0.35 eV in PBEsol. Its other charges were started only there, and on another site its levels may differ.", "The band edges are HSE06's, by our DFT code, 5.1 eV apart. Aligned by the mean electrostatic potential, HSE06's valence-band top lies 0.69 eV below r²SCAN's, and its conduction-band bottom 0.55 eV above r²SCAN's, whose gap is 3.85 eV with the supercell's settings. Unless it is said below, a deep level stays put while those edges move, so its depth changes by that edge's shift.", "The defect's levels aren't settled, since at a charge of 0 the whole cell rearranged. Started from the same rearrangement, the perfect supercell falls by 0.61 eV in PBEsol, so at the search's rough settings the crystal itself isn't stable.", "The study goes on without counting those runs of the defect, so none of the numbers below is settled. Started from the distortion around one of the defect's states, the perfect supercell falls by 0.52 eV in PBEsol, and each state's energy may hold a gain of that kind. As the Fermi level rises through the gap, the defect's charge goes from +2 to +1, then 0. (+2/+1) lies 3.25 eV above the valence-band top and 1.84 eV below the conduction-band bottom. (+1/0) lies 4.69 eV above the valence-band top and 0.40 eV below the conduction-band bottom.", "At a charge of +2, one O atom nearby moves 1.4 Å, to lie between two empty sites, and then has 2 V at 1.88 Å, while 2 other O atoms move 1.0 Å towards the site. At a charge of +1, with one unpaired electron and 83% of the atoms' spin on one V, one O atom nearby moves 1.2 Å, to lie between two empty sites, and then has 2 V at 1.85 to 1.99 Å and 1 Ca at 2.48 Å, while 3 other O atoms move 0.7 to 0.9 Å. At a charge of 0, one O atom nearby moves 1.3 Å, to lie between two empty sites, and then has 2 V at 1.89 to 1.98 Å and 2 Ca at 2.43 Å, while 2 other O atoms move 0.7 to 0.8 Å.", "Formation energy, not settled: −0.10 eV with the Fermi level in mid-gap (−5.20 eV at the valence-band top and 2.75 eV at the conduction-band bottom), under the conditions of growth that favour the defect most, with a chemical potential, counted from the element at 0 K, of −2.95 eV for O, in equilibrium with solid Ca₁₀V₆O₂₅ from the Materials Project and solid CaVO₃ from the Materials Project. Under the conditions that favour it least, it costs 1.85 eV more. Where the energy is below zero, the defect would form until it had moved the Fermi level.", "At a charge of +1 the defect can capture a hole from the valence-band top, which frees 3.25 eV. Its luminescence isn't settled, since its levels aren't, so these numbers are only for information. The atoms then move, by 6.6 amu^½ Å in mass-weighted distance, and give 1.11 eV to phonons, so the emission peaks at 2.14 eV. Of that relaxation, 0.37 eV is the correction for the cell's size, mostly for the ions' polarisation beyond it. The motion and its forces are only those within the cell. By the forces that set off that motion, the phonons' mean energy is 73 meV, and so the Huang–Rhys factor is 15. That makes the band 0.67 eV wide at half its height in the cold, and 0.71 eV at 300 K. The two states' parabolas cross 1.0 eV up, which is the classical barrier to capture without light. Any error in HSE06's gap passes into these energies.", "At a charge of 0 at least one starting structure didn't settle, or rearranged the whole cell, and is left out. It didn't settle on every site, so a lower one may have been missed. No run was made at a negative charge, since the search stops where PBEsol shows no level of the defect's own for more electrons, so such a state isn't ruled out.", "These further numbers aren't settled. Another state at a charge of 0 isn't counted, since the whole cell rearranged. If it is counted, then by r²SCAN's own states, at +2, +1 and 0, (+1/0) lies 1.50 eV below the conduction-band bottom. A rearranged cell's energy may include the 0.61 eV that the perfect supercell gains too."]}, "run_times": {"this_property": ["Our DFT code, r²SCAN single point (13 atoms, 60 k-points): 10 s on 4 vCPUs (Intel Xeon Platinum 8259CL).", "Our DFT code, HSE06 single point with band energies (13 atoms, 30 k-points, bands at 5 k-points): 42 s on 16 vCPUs (AMD EPYC).", "Our DFT code, r²SCAN single point with band energies (13 atoms, 135 k-points, bands at 4 k-points): 8 s on 4 vCPUs (AMD EPYC).", "Our DFT code, r²SCAN DFPT Γ-point phonons, permittivity and Born charges with their ground state (13 atoms, 60 k-points, 60-point k-mesh for the density and further k-points of its own for the field's response): 4.2 min on 4 vCPUs (AMD EPYC 7571).", "pydefect, finite-size charge corrections, 10 runs: 2 to 3 s each on 4 vCPUs, summing to 26 s.", "Its runs, timed or not, include those on the perfect crystal, and any on an element, but not those behind its hull of competing phases."]}}